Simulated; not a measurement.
{"reaction": "AlMe2(iPr) → AlMe2 + iPr", "what": "Loss of iPr from isopropyldimethylaluminium as a radical, in the gas", "ligands": {"Me": "methyl", "iPr": "isopropyl"}, "about": "Each species is calculated as one uncharged molecule in vacuum, in its lowest form found, whatever its form in a real solid, liquid or vapour. Molecules are chosen to fill series, and some have never been made.", "series": ["Loss of iPr from MMe2(iPr) as a radical, in the gas", "Loss of X from AlMe2X as a radical, in the gas", "Loss of iPr from Al(iPr)Z2 as a radical, in the gas"], "method": {"program": "The DFT code, in Gaussian basis sets, with all electrons and scalar relativity (X2C).", "structures": "Shapes, conformers and spins were searched with the learned potential OrbMol-v2. The lowest few of each spin were then relaxed in PBE0-D3(BJ), which also gave the harmonic vibrations. That used x2c-TZVPPall on C and H, and the energies' basis on other atoms.", "energies": "Single points on those structures, each with a search for lower electronic states, in x2c-TZVPPall (quadruple zeta from K on) with added diffuse functions, and with no counterpoise correction. Open shells are unrestricted, and so is a singlet where that lowers it. Each species has the spin that is lowest in ωB97M-V, which is the main method. ωB97M(2) is a double hybrid.", "CCSD(T)": "On restricted Hartree–Fock orbitals, in x2c-TZVPPall, plus MP2's change on going to x2c-QZVPPall with added diffuse functions. Hf to Hg instead have cc-pwCVTZ-PP and cc-pwCVQZ-PP, with core potentials. The valence is correlated, with any shells just under it, and the rest is frozen. It isn't extrapolated to a complete basis.", "thermal_terms": "An ideal gas at 1 bar, of rigid rotors with PBE0-D3(BJ)'s unscaled harmonic vibrations. The entropy of modes under about 100 cm⁻¹ is damped by Grimme's formula. Only one conformer counts, so entropies and free energies of floppy molecules are rough. All the methods share these terms, and the spin–orbit shift.", "charges_and_bond_orders": "Intrinsic charges and spin populations come from the DFT code's own form of intrinsic atomic orbitals, and bond orders are Wiberg–Mayer indices in similar orbitals.", "spin_orbit_coupling": "Only degenerate radicals' first-order lowering is counted, from their PBE0 orbitals, or for a free atom from the DFT code's built-in PBE atom."}, "check_against_measurements": "This reaction counts as unchecked, as the check had too few cases like it. On 36 measured main-group bond enthalpies (nearly all to H, halogens or alkyls, and none of them to Ga or In), ωB97M-V is off by a mean of 10 kJ/mol (3.1%), and passes the marks that were set beforehand.", "check_of_the_search": "Of 139 random reactions that were searched again, with 2.5 times the effort and other random starts, 0 of 263 species and 2 of 32 saddles came out over 4 kJ/mol lower. The largest fall in a barrier was 41 kJ/mol (13%). The reaction enthalpies moved by a mean of 0.1 kJ/mol (0.04%). That leaves out 1 whose repeat hadn't ended.", "products_less_reactants": {"enthalpy_at_298_K_kJ_per_mol": {"ωB97M-V": 309.2, "PBE0-D3(BJ)": 281.0, "r²SCAN-D4": 267.9, "ωB97M(2)": 307.5, "CCSD(T)": 303.2}, "agreement": "The 5 values agree on its sign. They span 41 kJ/mol, or 13% of ωB97M-V's.", "its_parts_kJ_per_mol": {"ωB97M-V electronic energy": 321.1, "spin–orbit shift": 0.0, "PBE0-D3(BJ) zero-point energy": -14.5, "heating to 298 K": 2.7}, "PBE0-D3(BJ)_entropy_at_298_K_J_per_mol_K": 169, "ωB97M-V_Gibbs_energy_at_1_bar_kJ_per_mol": {"298 K": 259, "500 K": 224, "700 K": 189}, "D3(BJ)_dispersion's_part_of_PBE0's_value_kJ_per_mol": 10.5}, "the_broken_bond_in_PBE0-D3(BJ)": {"ligand": "iPr", "distances_Å": {"Al–C": 1.976}, "bond_order": 0.78, "relaxed_force_constant_N_per_m": 209, "ligand's_intrinsic_charge_e": -0.38, "ligand's_Bader_charge_e": -0.76, "electronic_energy_to_part_the_unrelaxed_fragments_kJ_per_mol": 336, "their_relaxation_afterwards_kJ_per_mol": {"the rest": -2, "the ligand": -42}}, "ceilings_on_the_rate": {"method": "A rough ceiling, as no path was searched: the equilibrium constant, times the rate at which the two products would rejoin if every collision of hard spheres 5 Å across did so, and at most kT/h. A barrier to rejoining, a change of spin or the need to line up makes the real rate lower, perhaps by powers of ten. It's the forward rate alone, in the high-pressure limit, so a small molecule at a reactor's pressure can be far slower, and a surface far faster. The rates aren't checked against measurements, and an error of 10 kJ/mol changes one 8-fold at 300 °C. The methods share their entropies, whose error can be tenfold too, and isn't in the spread.", "200 °C": {"log10_of_the_rate_per_s": {"ωB97M-V": -15.3, "PBE0-D3(BJ)": -12.2, "r²SCAN-D4": -10.7, "ωB97M(2)": -15.1, "CCSD(T)": -14.6}, "spread_across_methods_in_powers_of_ten": 4.6, "in_ωB97M-V": {"set_by": "the products' parting", "ΔH_kJ_per_mol": 308, "log10_of_the_prefactor_of_exp(−ΔH/RT)_per_s": 18.7}}, "300 °C": {"log10_of_the_rate_per_s": {"ωB97M-V": -9.4, "PBE0-D3(BJ)": -6.8, "r²SCAN-D4": -5.6, "ωB97M(2)": -9.2, "CCSD(T)": -8.8}, "spread_across_methods_in_powers_of_ten": 3.8, "in_ωB97M-V": {"set_by": "the products' parting", "ΔH_kJ_per_mol": 307, "log10_of_the_prefactor_of_exp(−ΔH/RT)_per_s": 18.7}}, "400 °C": {"log10_of_the_rate_per_s": {"ωB97M-V": -5.2, "PBE0-D3(BJ)": -3.0, "r²SCAN-D4": -2.0, "ωB97M(2)": -5.1, "CCSD(T)": -4.7}, "spread_across_methods_in_powers_of_ten": 3.2, "in_ωB97M-V": {"set_by": "the products' parting", "ΔH_kJ_per_mol": 306, "log10_of_the_prefactor_of_exp(−ΔH/RT)_per_s": 18.6}}}, "species": [{"species": "AlMe2(iPr)", "name": "isopropyldimethylaluminium", "formula": "C5H13Al", "spin": "singlet", "starts_relaxed": {"by the learned potential": 24, "by DFT, until clearly higher": 2}, "in_PBE0-D3(BJ)": {"bonds_to_the_centre": [{"ligand": "Me", "count": 2, "distances_Å": {"Al–C": 1.959}, "bond_order": 0.83, "relaxed_force_constant_N_per_m": 224, "ligand's_intrinsic_charge_e": -0.39}, {"ligand": "iPr", "count": 1, "distances_Å": {"Al–C": 1.976}, "bond_order": 0.78, "relaxed_force_constant_N_per_m": 209, "ligand's_intrinsic_charge_e": -0.38}], "angles_degrees": {"C–Al–C": [119, 120, 121]}, "centre's_charge_e": {"intrinsic": 1.15, "Bader": 2.29}, "dipole_moment_D": 0.2, "highest_filled_level_eV": -6.77, "orbital_gap_eV": 6.21, "zero_point_energy_kJ_per_mol": 428.1, "entropy_at_298_K_J_per_mol_K": 429, "strongest_harmonic_infrared_bands_[cm⁻¹,km/mol]": [[700, 110], [742, 159], [3011, 110], [3069, 74], [3099, 85]], "atoms_Å": "Al 0.000 0.000 0.000; C -1.189 -1.554 0.087; H -1.345 -1.907 1.110; H -0.753 -2.390 -0.471; H -2.168 -1.361 -0.360; C 1.361 0.309 1.374; H 2.335 0.543 0.933; H 1.491 -0.539 2.049; H 1.092 1.175 1.989; C 1.002 2.214 -1.660; C -0.193 1.279 -1.494; C -0.542 0.589 -2.813; H 0.827 2.960 -2.444; H 1.904 1.662 -1.944; H 1.237 2.754 -0.740; H -1.061 1.897 -1.213; H 0.282 -0.040 -3.166; H -0.744 1.317 -3.608; H -1.422 -0.053 -2.726"}}, {"species": "AlMe2", "name": "dimethylaluminium", "formula": "C2H6Al", "spin": "doublet", "⟨S²⟩_in_ωB97M-V": 0.751, "starts_relaxed": {"by the learned potential": 16, "by DFT, until clearly higher": 1}, "in_PBE0-D3(BJ)": {"bonds_to_the_centre": [{"ligand": "Me", "count": 2, "distances_Å": {"Al–C": 1.969}, "bond_order": 0.87, "relaxed_force_constant_N_per_m": 207, "ligand's_intrinsic_charge_e": -0.38}], "angles_degrees": {"C–Al–C": [118]}, "centre's_charge_e": {"intrinsic": 0.76, "Bader": 1.49}, "centre's_intrinsic_spin_population": 0.82, "dipole_moment_D": 0.43, "highest_filled_level_eV": -4.98, "orbital_gap_eV": 3.22, "zero_point_energy_kJ_per_mol": 182.5, "entropy_at_298_K_J_per_mol_K": 312, "strongest_harmonic_infrared_bands_[cm⁻¹,km/mol]": [[672, 60], [738, 74], [1185, 15], [3021, 20], [3096, 20]], "atoms_Å": "Al 0.000 0.000 0.000; C 1.318 0.238 1.444; H 0.907 0.658 2.362; H 1.767 -0.732 1.685; H 2.128 0.891 1.100; C 0.656 -0.666 -1.733; H 1.182 -1.616 -1.586; H -0.125 -0.820 -2.479; H 1.383 0.043 -2.143"}}, {"species": "iPr", "name": "isopropyl radical", "formula": "C3H7", "smiles": "C[CH]C", "spin": "doublet", "⟨S²⟩_in_ωB97M-V": 0.754}], "run_times": ["search over shapes, conformers and spins, with the learned potential OrbMol-v2, 3 runs (9 to 19 atoms): 12 to 128 s each on 4 vCPUs (AMD EPYC, Intel Xeon).", "PBE0-D3(BJ) relaxations and vibrations, in the DFT code (19 atoms): 138 s on 8 vCPUs (AMD EPYC).", "single points in four functionals, with PBE0's charges and bond orders, in the DFT code (19 atoms): 88 s on 8 vCPUs (AMD EPYC).", "PBE0-D3(BJ) relaxations and vibrations, in the DFT code, 2 runs (9 to 10 atoms): 15 to 30 s each on 4 vCPUs (AMD EPYC).", "single points in four functionals, with PBE0's charges and bond orders, in the DFT code, 2 runs (9 to 10 atoms): 28 to 47 s each on 4 vCPUs (AMD EPYC).", "CCSD(T) in a triple-zeta basis, and MP2 in a quadruple-zeta one, in the DFT code (19 atoms): 168 s on 16 vCPUs (AMD EPYC).", "CCSD(T) in a triple-zeta basis, and MP2 in a quadruple-zeta one, in the DFT code, 2 runs (9 to 10 atoms): 18 to 24 s each on 8 vCPUs (AMD EPYC).", "PBE0-D3(BJ) single points of the two unrelaxed fragments, in the DFT code (9 atoms): 7 s on 4 vCPUs (AMD EPYC)."]}